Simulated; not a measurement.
{"step": "BH2Cl* → BHCl* + H*", "face": "Mo(111)", "about": "Part of a network of reactions for the thermal atomic layer deposition of Mo on itself. The slab was cut from the crystal at rev-vdW-DF2's lattice (a = 3.149 Å), and is 9.7 Å thick, with its lowest 50% of atoms held. In rev-vdW-DF2 its surface energy is 8% above that of the lowest face that was tried, (110). In rev-vdW-DF2's tests of this slab with Cl, CO and an adatom, a finer k-mesh than the energies' moved an energy of adsorption by up to 0.03 eV (1.5%), a wider cell (where the site was the same) by 0.010 eV (0.6%), and more held layers by 0.06 eV (3.7%), where the percentages are of those energies' mean size.", "method": "Plane-wave PAW DFT in our DFT code. rev-vdW-DF2 made the structures and vibrations, from starts that learned potentials proposed, and r²SCAN+rVV10, optB88-vdW and RPBE are single points on those structures. optB88-vdW is close kin to rev-vdW-DF2, so their agreement shows little, and RPBE has no dispersion, so it binds large fragments too weakly. A star marks what is adsorbed. Each fragment is alone in its cell on a clean face, where a film that grows is crowded and rough. Energies are electronic, with no zero-point energy unless they say so. The slab is Mo84, with its lowest 42 atoms held, in a cell of 1.20 nm² by 25 Å, with a dipole correction. Its k-mesh is 2×2 shifted for structures and 3×3 shifted for energies, which are extrapolated from a Gaussian smearing of 0.2 eV. Each energy had a search for lower electronic states. rev-vdW-DF2's also tested for a magnet, and the other methods have spin only where it found one. Wavenumbers are with the slab held still, so by the reduced mass the stretch of a bond to one of its atoms is too low, by up to about half where that atom is much the lighter. Reactants and products are each at their lowest found, and apart, from runs that aren't among those timed here. Free molecules and solids were relaxed in rev-vdW-DF2 too, in cells and meshes of their own, and each method has one cutoff for them and the slab. Atoms count as bonded within 1.22 times the sum of their covalent radii plus 0.1 Å, and hollows of different stacking aren't told apart.", "search": "The learned potential PET-MAD began 18 scans and 40 guesses with the bonds half made, and refined the lowest, which it also tried at 24 other places. Another learned potential climbed from 32 copies of the lowest tops. A second search began from a low pose of BH2Cl* that DFT had relaxed, and DFT also tried pulling that apart. DFT tried 4 of the lowest paths, and a lower one may exist. Moves between sites and conformers are taken to be faster than the step. One calculator jumped between all these structures, which is the likely cause of any warning on its trajectory's energy.", "known_errors": ["Against 15 barriers of small molecules on Ru, Rh, Ir and NiAl, derived from measurements (three are those of functionals that match molecular beams, one of them RPBE), the mean absolute error was 0.41 eV (46% of the mean size) in rev-vdW-DF2, 0.50 (55%) in r²SCAN+rVV10, 0.35 (39%) in optB88-vdW and 0.16 (18%) in RPBE. On average rev-vdW-DF2 put the 7 from the gas 0.56 eV (77%) too low, the 5 splittings on the surface 0.29 eV (31%) too low and the 3 recombinations 0.28 eV (22%) too high. In rev-vdW-DF2, 29 differences between them of over 0.2 eV (0.87 on average) were 58% off, and 86% had the right sign. So rev-vdW-DF2 missed our pass mark (0.2 eV and 25%, with differences under 50% off and 85% right in sign). RPBE met it. Trends between faces are barely tested. No measured case had a halogen, a precursor or a large ligand, or was on Mo or a silicide.", "A random 162 steps were searched again on PET-MAD alone, about three times as hard and from another seed. In rev-vdW-DF2 its top was over 0.1 eV lower (about 14% of a typical barrier) in 24, and that much higher in 11. Only 10 of the lower ones were converged saddles that lead to the products, and those were at most 0.5 eV lower.", "As a test of the program alone, VASP made r²SCAN+rVV10 single points on the same structures for 1099 steps of smaller fragments without spin. Its barriers differed from our DFT code's by a mean 0.004 eV (0.6% of their mean size), and by at most 0.03."], "outcome": "The top is a saddle that was converged on DFT's forces, with a negative curvature along its mode. DFT relaxations from its two sides gave the structures before and after it. Those could stop at 0.05 eV/Å, so either may be a shelf and no true minimum.", "top_above_the_reactants_eV": {"rev-vdW-DF2": 0.4, "r²SCAN+rVV10": 0.35, "optB88-vdW": 0.56, "RPBE": 0.49, "range": "0.21 eV, 47% of their mean size (0.21 eV without RPBE)"}, "top_above_the_free_molecule_eV": {"rev-vdW-DF2": -2.15, "r²SCAN+rVV10": -2.45, "optB88-vdW": -1.93, "RPBE": -1.37, "range": "1.08 eV, 55% of their mean size (0.52 eV without RPBE)", "signs": "agree"}, "rates": {"about": "By transition-state theory, at kT/h over the highest in free energy of the top and the two sides, with no tunnelling, diffusion or count of equivalent paths. Where two fragments meet, a constant is per site, and is to be multiplied by both coverages. The adsorbate's atoms vibrate harmonically on a rigid slab, with imaginary modes and those under 50 cm⁻¹ raised to that, which understates the entropy of what is loosely bound.", "°C": [200, 300, 400], "forward": {"rev-vdW-DF2_zero_point_change_to_the_top_eV": -0.12, "rev-vdW-DF2_prefactor_over_the_top_at_300_°C_per_s": "8.0e+12", "log10_rate_constant_per_s": {"rev-vdW-DF2": [9.8, 10.4, 10.8], "r²SCAN+rVV10": [10.3, 10.8, 11.2], "optB88-vdW": [8.1, 9.0, 9.6], "RPBE": [8.9, 9.6, 10.2], "range": [2.2, 1.8, 1.6], "range_without_RPBE": [2.2, 1.8, 1.6]}}, "from_the_gas": {"about": "Of an ideal gas that is trapped at every collision, and then either leaves or takes this step, on 15 sites a nm².", "collisions_per_site_and_s_at_10_Pa": [12000.0, 11000.0, 9700.0], "log10_chance_per_collision": {"rev-vdW-DF2": [0.0, 0.0, 0.0], "r²SCAN+rVV10": [0.0, 0.0, 0.0], "optB88-vdW": [0.0, 0.0, 0.0], "RPBE": [0.0, 0.0, 0.0], "range": [0.0, 0.0, 0.0], "range_without_RPBE": [0.0, 0.0, 0.0]}}}, "in_rev-vdW-DF2": {"apart": {"BH2Cl*": "B to 3 Mo; H to 1 Mo (×2); Cl to 1 Mo", "H*": "H to 2 Mo"}, "along_the_path": {"before": {"eV_against_the_top_on_the_structures_mesh": 0.0, "parting_B1–H3_Å": 1.42, "bonded": "B to 4 Mo; H to 1 Mo (×2); Cl to 1 Mo"}, "top": {"eV_against_the_top_on_the_structures_mesh": 0.0, "parting_B1–H3_Å": 1.58, "bonded": "B to 4 Mo; H to 1 Mo; H to 2 Mo; Cl to 1 Mo"}, "after": {"eV_against_the_top_on_the_structures_mesh": -0.06, "parting_B1–H3_Å": 2.17, "bonded": "B to 4 Mo; H to 1 Mo; H to 3 Mo; Cl to 1 Mo"}}, "at_the_top": {"bonds_to_the_slab_Å": {"B1–Mo(s)": [2.33, 2.35, 2.35, 2.49], "H2–Mo(s)": [1.94], "H3–Mo(s)": [1.9, 2.1], "Cl4–Mo(s)": [2.51]}, "own_bonds_Å": {"B1–H2": 1.29, "B1–Cl4": 2.0}, "bader_charge_e": -1.1, "bader_charges_e": {"B1": 0.4, "H2": -0.54, "H3": -0.36, "Cl4": -0.6}, "work_function_eV": {"clean": 4.27, "with_it": 4.34}, "d_band_centre_of_the_bonded_atoms_when_clean_eV": -0.15, "largest_move_of_a_slab_atom_Å": 0.09, "wavenumbers_cm-1": "248i 68 134 230 330 395 444 491 725 1223 1336 1886", "structure_Å": "B1 0.00 0.00 0.78; H2 -0.91 -0.45 1.57; H3 -0.77 1.30 0.32; Cl4 1.12 0.86 2.20; Mo(s) -0.16 0.82 -1.42; Mo(s) 0.71 -1.67 -0.71; Mo(s) -1.89 -1.16 0.06; Mo(s) 2.36 0.33 0.08; Mo(s) -1.04 3.35 -0.01"}}, "notes": ["BHCl* has no energy, as it relaxed to BH* + Cl*.", "No barrier was sought between the gas and its adsorbed state."], "run_times": ["a search for a fragment's poses with the learned potential PET-MAD (88 atoms): 291 s on 16 vCPUs (Intel Xeon).", "a search for a step's saddles with the learned potential PET-MAD, 2 runs (88 atoms): 1,042 to 2,298 s each on 16 vCPUs (AMD EPYC, Intel Xeon).", "rev-vdW-DF2 search for a saddle and its ends in our DFT code, with the learned potential PET-MAD choosing the steps, 3 runs (88 atoms): 2,047 to 6,506 s each on 16 vCPUs (AMD EPYC, Intel Xeon).", "rev-vdW-DF2 relaxation of a slab in our DFT code (84 atoms): 71 s on 16 vCPUs (Intel Xeon).", "rev-vdW-DF2 single point on a slab in our DFT code, with a search for lower electronic states, 3 runs (84 to 88 atoms): 55 to 929 s each on 16 vCPUs (AMD EPYC, Intel Xeon).", "r²SCAN+rVV10 single point on a slab in our DFT code, with a search for lower electronic states, 2 runs (84 to 88 atoms): 183 to 300 s each on 16 vCPUs (AMD EPYC, Intel Xeon).", "optB88-vdW single point on a slab in our DFT code, with a search for lower electronic states, 2 runs (84 to 88 atoms): 81 to 155 s each on 16 vCPUs (Intel Xeon).", "RPBE single point on a slab in our DFT code, with a search for lower electronic states, 2 runs (84 to 88 atoms): 168 to 209 s each on 16 vCPUs (Intel Xeon).", "searches for saddles and their ends with a learned potential, and not DFT (88 atoms): 20 s on one shared H100.", "rev-vdW-DF2 force constants of an adsorbate by finite differences in our DFT code (88 atoms): 527 s on 16 vCPUs (AMD EPYC)."]}